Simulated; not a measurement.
{"case": "S in place of As at the interface of Ag(110) on GaAs(110)", "method": "The results below are calculated by density functional theory, and not measured. Each follows the name of its functional. The learned potential PET-MAD relaxed 54 starting structures. From its lowest and displacements of the best, r²SCAN in our DFT code (PAW, 500 eV, Gaussian smearing of 0.1 eV) relaxed 12 to 0.02 eV/Å on a shifted 3×3 k-mesh, and gave the listed sites' values on 6×6. The slab has a dipole correction. Its two ends are held, at the distance that PET-MAD's relaxation or else the clean cell gave, unless r²SCAN's stress across it was over 0.3 GPa and so reset that. HSE06, also in our DFT code, ran on the whole cell at r²SCAN's structures. Its value is its difference from r²SCAN on 4×4, added to r²SCAN's. Taking that on 3×3 instead moves the energies and shifts that are given by up to 0.02 eV. For 3 of HSE06's sites our DFT code warned that a state with a gap or unpaired electrons might lie lower, which wasn't pursued. Band edges are the bulk crystal's in the same functional, placed in the cell by the potential at its atoms. For the lower density, only each region's lowest site, and any undistorted rival of a distorted one, were relaxed again by r²SCAN in a wider cell, with spin where they had it and values on 3×3. The meshes leave a change of under about 0.03 eV between the densities unresolved. A site has spin only where a moment is given. Nothing has spin–orbit coupling.", "check_against_measurements": "Too few measurements were found to check this method on compounds: r²SCAN missed 5 measured shifts of the barrier, all but one by hydrogen at an unknown density, by 0.06 eV (root mean square), against 0.14 eV for guessing no change. At contacts on Si and Ge the same method failed its checks of both segregation energies and shifts. No measurement tested a segregation or partition energy at a contact on a compound, which site is lowest, the barriers themselves, or any value in HSE06 or at the lower density.", "numerical_checks": "In 24 cases at contacts, r²SCAN single points in VASP came within 0.08 eV of our DFT code's for one segregation energy each and any shift, and a finer k-mesh moved those by up to 0.04 eV. A longer search found no lower site for that energy but for a form of Se in Si that only a dense sheet can take. A slab thinner by a fifth moved four dopants' energies at one contact by up to 0.07 eV from the semiconductor's interior and 0.13 eV from the metal's.", "limits": "This is one ordered interface at 0 K, with one dopant atom in each cell. It has no steps, dislocations, vacancies, clusters or second phases, which can dominate a real sample, and nothing tests whether so much of the dopant would dissolve.", "interface": "Calculated figures here are r²SCAN's, unless another method is named. Ag (fcc, space group Fm-3m, with a = 4.11 Å before straining) is laid with its (110) face on GaAs(110), and its [0 0 1] direction along the semiconductor's [1 −1 0]. The semiconductor has r²SCAN's own lattice, and the contact is strained to fit it, by −2.4% both along that direction and across it. That leaves it under a mean compression of 2.5 GPa, which a relaxed film lacks. That stress raises a dopant's energy inside the contact by about 0.08 eV for each 5 Å³ that it adds, and does the opposite for one that shrinks the crystal. This orientation was picked because it fits a small cell, and needn't be the one in which a real film grows. The GaAs ends in a plane of 2 Ga and 2 As. The next plane has 2 Ag, and the one over it 4 Ag. The bonds from the semiconductor to the contact, up to 1.2 times the sum of the covalent radii, are 4 Ga–Ag of 2.59 to 2.78 Å and 4 As–Ag of 2.62 to 2.81 Å. The slab has 30 Å of the semiconductor under 15 Å of the contact. The contact's far face is held on the strained crystal's sites, and is bare. Hydrogen closes every bond of the semiconductor's far face. The learned potential PET-MAD searched over where the contact begins and how the two lie, with single atoms of Ag added or removed, and r²SCAN relaxed 9 of its lowest structures. The lowest of those was taken. Short anneals with that potential then found no lower arrangement of the same atoms. The search may have missed a lower structure, and kept only abrupt ones, so any mixing or further reaction of the two crystals is left out. The structure wasn't compared with a measured one.", "definitions": "The segregation energy is that of the cell with S on the lowest site found at the interface, less that with it on the lowest found in one side's interior, both in place of As. It is negative where the dopant prefers the interface, which reaches from about 3.7 Å under the boundary to 4.2 Å over it. The boundary is the height at which GaAs, below, meets Ag. The energies in sites count from that lowest site at the interface. Every cell is neutral and has one dopant, so in an interior too the dopants form a sheet. Its carriers can pass to the other side, 1 to 2 nm away, so that reference isn't a bulk crystal's at a set Fermi level. The shift is the doped cell's barrier for electrons less the clean cell's, from the electrostatic potential at the deep atoms of each side, so that it includes any band bending in the first 1 to 2 nm. The barrier for holes changes by as much the other way. A barrier lies between the Fermi level and a band edge of bulk GaAs, and is negative where the Fermi level is in that band. It wasn't tried in place of Ga or Ag or as an interstitial, where it may lie lower.", "warnings": ["Inside GaAs the dopant trades some charge with Ag, which lowers that reference by an amount that depends on its depth and density.", "Some of these results are doubtful; see the notes after them."], "dopant_density_in_1e14_per_cm2": 2.2, "segregation_energy_eV": {"from the interior of GaAs": {"r2SCAN": -1.15, "HSE06": -1.23}}, "electron_barrier_shift_eV": {"r2SCAN": -0.02, "HSE06": -0.02}, "lowest_site_at_the_interface": {"relaxed_in": "r2SCAN", "place": "the first atomic layer of GaAs", "sort": "in place of As", "height_over_the_boundary_A": -0.9, "neighbours": "3 Ga at 2.35 to 2.52 Å and 1 Ag at 2.59 Å", "replaces_atom": 60}, "barriers_eV": {"r2SCAN": {"clean": {"for electrons": 0.58, "for holes": 0.38}, "doped": {"for electrons": 0.56, "for holes": 0.4}}, "HSE06": {"clean": {"for electrons": 0.81, "for holes": 0.54}, "doped": {"for electrons": 0.79, "for holes": 0.56}}}, "at_a_lower_density_in_r2SCAN": {"dopant_density_in_1e14_per_cm2": 0.73, "segregation_energy_eV": {"from the interior of GaAs": -0.82}, "electron_barrier_shift_eV": -0.03, "neighbours_at_the_interface": "3 Ga at 2.37 to 2.46 Å and 1 Ag at 2.63 Å"}, "sites": [{"relaxed_in": "r2SCAN", "place": "the interior of GaAs", "sort": "in place of As", "height_over_the_boundary_A": -16.7, "neighbours": "4 Ga at 2.45 to 2.47 Å", "replaces_atom": 30, "counts_as_the_interface": false, "energy_eV": {"r2SCAN": 1.15, "HSE06": 1.23}, "raises_the_upper_ends_levels_against_the_lowers_by_eV": {"r2SCAN": 1.13}}, {"relaxed_in": "r2SCAN", "place": "the fifth atomic layer of GaAs", "sort": "in place of As", "height_over_the_boundary_A": -8.7, "neighbours": "4 Ga at 2.44 to 2.51 Å", "replaces_atom": 38, "counts_as_the_interface": false, "energy_eV": {"r2SCAN": 0.87}, "raises_the_upper_ends_levels_against_the_lowers_by_eV": {"r2SCAN": 1.03}}, {"relaxed_in": "r2SCAN", "place": "the second atomic layer of GaAs", "sort": "in place of As", "height_over_the_boundary_A": -2.8, "neighbours": "4 Ga at 2.37 to 2.78 Å", "replaces_atom": 58, "counts_as_the_interface": true, "energy_eV": {"r2SCAN": 0.18, "HSE06": 0.16}, "electron_barrier_shift_eV": {"r2SCAN": -0.39, "HSE06": -0.43}}, {"relaxed_in": "r2SCAN", "place": "the first atomic layer of GaAs", "sort": "in place of As", "height_over_the_boundary_A": -0.9, "neighbours": "3 Ga at 2.35 to 2.52 Å and 1 Ag at 2.59 Å", "replaces_atom": 60, "counts_as_the_interface": true, "energy_eV": {"r2SCAN": 0.0, "HSE06": 0.0}, "electron_barrier_shift_eV": {"r2SCAN": -0.02, "HSE06": -0.02}}], "change_in_an_electrons_potential_energy": {"about": "In r²SCAN, with the dopant on that lowest site: the median over the other atoms in slices of 4 Å, against the deep atoms of GaAs.", "height_over_the_boundary_A": [-30, -26, -22, -18, -14, -10, -6, -2, 2, 6, 10, 14], "eV": [0.0, 0.0, 0.0, 0.0, 0.0, 0.0, 0.0, -0.01, 0.06, 0.03, 0.02, 0.02]}, "structures": {"about": "Cartesian positions in Å, both relaxed in r²SCAN. The doped one has the lowest site at the interface, and began from PET-MAD's relaxed structure. Atoms count from 1.", "cell": [[4.007, 5.6668, 0.0], [-4.007, 5.6668, 0.0], [0.0, 0.0, 60.4592]], "boundary_z": 38.57, "held_atoms": [1, 2, 3, 4, 11, 12, 13, 14, 21, 22, 23, 24, 88, 89, 95, 96, 102, 103, 109, 110], "clean": ["Ga -0.028 11.246 7.783", "As -2.031 6.986 7.973", "Ga 1.976 2.842 9.894", "As -0.028 9.918 9.851", "Ga 3.982 5.660 11.856", "As -2.029 7.076 11.876", "Ga 1.980 2.829 13.872", "As -0.023 9.913 13.862", "Ga 3.986 5.662 15.865", "As -2.025 7.079 15.871", "Ga -0.028 5.579 7.782", "As 1.976 6.986 7.973", "Ga 1.976 8.509 9.893", "As -0.028 4.252 9.850", "Ga -0.025 5.660 11.856", "As 1.978 7.076 11.876", "Ga 1.980 8.496 13.872", "As -0.023 4.246 13.862", "Ga -0.021 5.662 15.865", "As 1.982 7.079 15.871", "H -0.028 10.372 6.501", "H -2.032 7.871 6.754", "H -0.028 4.705 6.500", "H 1.976 7.870 6.754", "Ga 1.984 2.829 17.872", "As -0.019 9.913 17.869", "Ga 3.990 5.662 19.872", "As -2.021 7.080 19.874", "Ga 1.988 2.829 21.876", "As -0.015 9.914 21.874", "Ga 3.994 5.663 23.877", "As -2.017 7.081 23.878", "Ga 1.992 2.830 25.881", "As -0.011 9.914 25.880", "Ga 3.997 5.664 27.883", "As -2.013 7.081 27.884", "Ga 1.996 2.831 29.887", "As -0.008 9.915 29.886", "Ga 1.984 8.496 17.872", "As -0.019 4.247 17.869", "Ga -0.017 5.663 19.872", "As 1.986 7.080 19.874", "Ga 1.988 8.496 21.876", "As -0.015 4.247 21.875", "Ga -0.013 5.663 23.877", "As 1.990 7.081 23.878", "Ga 1.992 8.497 25.880", "As -0.011 4.247 25.880", "Ga -0.010 5.663 27.883", "As 1.994 7.081 27.884", "Ga 1.996 8.498 29.887", "As -0.008 4.248 29.886", "Ga 4.001 5.667 31.888", "As -2.009 7.083 31.891", "Ga 2.003 2.837 33.893", "As -0.002 9.916 33.890", "Ga 3.990 5.670 35.896", "As -2.007 7.099 35.913", "Ga 2.005 2.817 37.994", "As 0.007 9.939 37.948", "Ga -0.006 5.667 31.888", "As 1.998 7.083 31.891", "Ga 2.003 8.504 33.893", "As -0.002 4.250 33.890", "Ga -0.017 5.670 35.896", "As 2.000 7.099 35.913", "Ga 2.005 8.484 37.994", "As 0.007 4.272 37.948", "Ag 3.066 4.919 40.509", "Ag 1.040 6.360 42.036", "Ag -0.950 7.776 43.497", "Ag -0.941 4.919 40.509", "Ag -1.020 2.126 40.489", "Ag 1.029 9.185 41.992", "Ag 3.034 4.931 43.473", "Ag -2.967 6.360 42.036", "Ag -0.950 2.109 43.497", "Ag 1.043 6.365 39.136", "Ag -1.020 7.793 40.489", "Ag 1.029 3.518 41.992", "Ag -0.973 4.931 43.473", "Ag -2.964 6.365 39.136", "Ag 1.045 3.523 45.007", "Ag -0.958 4.939 46.463", "Ag -2.964 6.355 47.982", "Ag -0.955 2.108 49.489", "Ag 1.046 9.189 50.964", "Ag 3.049 4.941 52.467", "Ag 1.044 6.358 53.959", "Ag 1.042 6.357 44.995", "Ag -0.962 7.772 46.478", "Ag 1.046 3.522 47.988", "Ag -0.963 4.941 49.484", "Ag -2.961 6.357 50.967", "Ag -0.958 2.108 52.467", "Ag 1.044 9.191 53.959", "Ag 1.045 9.189 45.007", "Ag 3.049 4.939 46.463", "Ag 1.044 6.355 47.982", "Ag -0.955 7.774 49.489", "Ag 1.046 3.522 50.964", "Ag -0.958 4.941 52.467", "Ag -2.963 6.358 53.959", "Ag -2.965 6.357 44.995", "Ag -0.962 2.106 46.478", "Ag 1.046 9.189 47.988", "Ag 3.045 4.941 49.484", "Ag 1.046 6.357 50.967", "Ag -0.958 7.775 52.467", "Ag 1.044 3.524 53.959"], "doped": ["Ga -0.028 11.246 7.726", "As -2.031 6.986 7.916", "Ga 1.976 2.842 9.837", "As -0.028 9.918 9.794", "Ga 4.006 5.660 11.798", "As -2.005 7.076 11.818", "Ga 2.024 2.831 13.813", "As 0.020 9.914 13.803", "Ga 4.050 5.664 15.805", "As -1.961 7.081 15.811", "Ga -0.028 5.579 7.725", "As 1.976 6.986 7.916", "Ga 1.976 8.509 9.836", "As -0.028 4.252 9.793", "Ga -0.001 5.660 11.798", "As 2.002 7.076 11.818", "Ga 2.024 8.498 13.812", "As 0.020 4.248 13.803", "Ga 0.043 5.664 15.805", "As 2.046 7.081 15.811", "H -0.028 10.372 6.444", "H -2.032 7.871 6.697", "H -0.028 4.705 6.443", "H 1.976 7.870 6.697", "Ga 2.069 2.832 17.811", "As 0.065 9.916 17.807", "Ga 4.094 5.666 19.808", "As -1.916 7.083 19.812", "Ga 2.113 2.833 21.813", "As 0.110 9.917 21.810", "Ga 4.139 5.667 23.810", "As -1.872 7.085 23.815", "Ga 2.157 2.835 25.817", "As 0.154 9.918 25.810", "Ga 4.184 5.669 27.809", "As -1.828 7.088 27.821", "Ga 2.201 2.838 29.825", "As 0.200 9.918 29.807", "Ga 2.069 8.499 17.810", "As 0.065 4.249 17.808", "Ga 0.087 5.666 19.810", "As 2.091 7.083 19.811", "Ga 2.113 8.500 21.811", "As 0.109 4.250 21.812", "Ga 0.132 5.668 23.813", "As 2.135 7.084 23.812", "Ga 2.158 8.501 25.813", "As 0.154 4.252 25.815", "Ga 0.176 5.670 27.816", "As 2.180 7.085 27.814", "Ga 2.203 8.502 29.816", "As 0.197 4.255 29.819", "Ga 4.231 5.671 31.801", "As -1.783 7.094 31.833", "Ga 2.238 2.843 33.847", "As 0.250 9.911 33.791", "Ga 4.287 5.695 35.752", "As -1.731 7.132 35.887", "Ga 2.311 2.801 38.034", "S 0.317 9.921 37.611", "Ga 0.218 5.673 31.821", "As 2.226 7.084 31.816", "Ga 2.258 8.494 33.826", "As 0.238 4.261 33.823", "Ga 0.243 5.663 35.843", "As 2.267 7.095 35.847", "Ga 2.270 8.454 37.953", "As 0.277 4.291 37.895", "Ag 2.923 4.900 40.555", "Ag 0.968 6.349 42.055", "Ag -1.007 7.761 43.484", "Ag -0.949 4.895 40.481", "Ag -1.023 2.099 40.491", "Ag 0.968 9.167 41.923", "Ag 2.991 4.911 43.508", "Ag -3.040 6.318 42.002", "Ag -1.021 2.095 43.493", "Ag 0.977 6.486 39.129", "Ag -1.123 7.776 40.486", "Ag 0.964 3.497 42.038", "Ag -1.047 4.915 43.469", "Ag -3.053 6.242 39.146", "Ag 0.996 3.504 45.013", "Ag -1.001 4.926 46.464", "Ag -2.990 6.349 47.983", "Ag -0.973 2.098 49.492", "Ag 1.036 9.188 50.965", "Ag 3.049 4.941 52.467", "Ag 1.044 6.358 53.959", "Ag 0.994 6.336 45.001", "Ag -0.997 7.757 46.476", "Ag 1.018 3.510 47.985", "Ag -0.979 4.934 49.483", "Ag -2.971 6.353 50.968", "Ag -0.958 2.108 52.467", "Ag 1.044 9.191 53.959", "Ag 0.997 9.172 44.992", "Ag 3.012 4.926 46.476", "Ag 1.013 6.347 47.984", "Ag -0.975 7.768 49.494", "Ag 1.035 3.519 50.970", "Ag -0.958 4.941 52.467", "Ag -2.963 6.358 53.959", "Ag -3.012 6.345 44.981", "Ag -1.003 2.091 46.480", "Ag 1.019 9.181 47.985", "Ag 3.027 4.933 49.483", "Ag 1.037 6.354 50.968", "Ag -0.958 7.775 52.467", "Ag 1.044 3.524 53.959"]}, "notes_on_the_results": {"warnings": ["In r²SCAN a site about halfway to the interior of GaAs differs from the like site there by −0.28 eV, so that reference depends on its depth or its neighbours.", "In r²SCAN the segregation energy from GaAs changes by +0.33 eV at the lower density, so the main value isn't a lone dopant's."]}, "run_times": ["r²SCAN relaxation in our DFT code, 13 runs (110 atoms): 234 to 486 s each on 16 vCPUs (AMD EPYC).", "search of the dopant's sites with the learned potential PET-MAD (110 atoms): 189 s on 16 vCPUs (AMD EPYC).", "r²SCAN single point in our DFT code, 16 runs (110 atoms): 127 to 430 s each on 16 vCPUs (AMD EPYC).", "HSE06 single point in our DFT code, 4 runs (110 atoms): 456 to 784 s each on 60 vCPUs (Intel Xeon).", "HSE06 single point in our DFT code, 4 runs (110 atoms): 231 to 407 s each on 32 vCPUs (AMD EPYC).", "r²SCAN relaxation in our DFT code, 3 runs (330 atoms): 375 to 623 s each on 32 vCPUs (AMD EPYC).", "r²SCAN single point in our DFT code, 3 runs (330 atoms): 328 to 551 s each on 60 vCPUs (Intel Xeon).", "r²SCAN band edges of a bulk crystal in our DFT code, 2 runs (2 atoms): 5 to 7 s each on 16 vCPUs (AMD EPYC).", "HSE06 band edges of a bulk crystal in our DFT code (2 atoms): 8 s on 16 vCPUs (AMD EPYC)."]}